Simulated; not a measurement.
{"formula": "Sc12Co5Sn", "space_group": "Immm", "property": "magnetic ordering temperature, exchange couplings and magnons", "method": {"name": "r²SCAN linear response, with a classical Monte Carlo", "program": "The DFT code and UppASD 6.0.2"}, "notes": ["The spins are turned slightly, with all the electrons free to relax, and the energy is mapped on E = −Σ J e·e over pairs of unit vectors, so a positive J favours parallel spins.", "The model leaves out anisotropy, which can hold a collinear order against a small gain.", "The Curie–Weiss temperature is much rougher than an ordering temperature, and can have the wrong sign where couplings compete.", "A coupling's neighbours are the number of such pairs that an atom of its first site has, on average.", "An element's sites are numbered as they come in the structure.", "The values leave out spin–orbit coupling.", "The remaining notes are on the crystal's structure and ground state.", "r²SCAN can give a metal moments that are too large, or that the real one lacks, and can choose the wrong order."], "caution": "Some of these results are doubtful; see the notes after them.", "values": {"curie_temperature_K": null, "mean_field_temperature_K": null, "curie_weiss_temperature_K": 177, "model_keeps_the_order": false, "magnon_bandwidth_meV": null, "mean_spins_by_hirshfeld_partitioning_μB": {"Co1": 1.23, "Co2": 0.58, "Co3": 0.3}, "chief_couplings": [{"pair": "Co3–Co3", "distance_Å": 2.15, "neighbours": 1, "J_meV": 9.3}, {"pair": "Co2–Co2", "distance_Å": 2.25, "neighbours": 1, "J_meV": 34.7}, {"pair": "Co1–Co2", "distance_Å": 3.25, "neighbours": 2, "J_meV": 13.7}, {"pair": "Co1–Co2", "distance_Å": 5.5, "neighbours": 2, "J_meV": 2.2}, {"pair": "Co2–Co3", "distance_Å": 3.7, "neighbours": 2, "J_meV": 0.03}, {"pair": "Co2–Co3", "distance_Å": 5.78, "neighbours": 2, "J_meV": 1.4}, {"pair": "Co1–Co3", "distance_Å": 4.49, "neighbours": 4, "J_meV": -2.4}, {"pair": "Co1–Co1", "distance_Å": 8.74, "neighbours": 2, "J_meV": 7.4}]}, "structure": {"cell": {"a": 8.745, "b": 8.716, "c": 9.197}, "sites": [["Sc", "8l", 0, 0.3015, 0.3118], ["Sc", "8m", 0.1996, 0, 0.2194], ["Sc", "8n", 0.1849, 0.2804, 0], ["Co", "2a", 0, 0, 0], ["Co", "4e", 0.3712, 0, 0], ["Co", "4j", 0.5, 0, 0.3832], ["Sn", "2c", 0.5, 0.5, 0]], "relaxed_in": "r²SCAN", "starting_structure": "a calculated one from the Alexandria database"}, "ground_state": {"method": "r²SCAN", "program": "dft", "energy_above_hull_meV_per_atom": 0, "magnetic_order": "ferrimagnetic", "kind_of_order_is_decided_in_this_method": false}, "notes_on_the_results": {"notes": ["In this calculation it is a metal. The moments on Sc1 (0.19 μB), Sc2 (0.27 μB) and Sc3 (0.18 μB) count as induced, and not as spins. Induced moments are by Hirshfeld's partitioning. The spins of Co1, Co2 and Co3 are given the atoms' own moments, by Hirshfeld's partitioning, since the DFT code's figure for the moment that turns with each is much smaller, or of the other sign. The magnons depend on that choice, and are rough.", "All of one atom's couplings add up to: Co1 +51.7, Co2 +59.8, Co3 +12.0 meV. The model fades them out between 12 and 24 Å, and each sum is of the faded ones, though the chief couplings are given whole. Couplings that aren't listed change these sums markedly.", "Cooled in UppASD, the model ends in a spiral or canted state, 0.22 meV per spin below this order. That gain is 1.1% of the cooled state's energy. In that state the Co1–Co3 pairs at 4.49 Å that are parallel in this order have a mean cosine of +0.02, and the Co2–Co3 pairs at 5.54 Å that are parallel in this order have a mean cosine of +0.12.", "In a classical Monte Carlo (UppASD) the cooled state orders at 79 K, against 214 K in mean field. Since that state isn't the collinear order that was calculated, neither of its temperatures is given as a value. Pairs with the small moments of Co2 and Co3 carry 93% of the couplings. Such moments change their size as they turn, which the model leaves out, so the temperatures are rough.", "The response is on a k-mesh of 256 points, with a smearing of 0.1 eV.", "A metal's distant couplings converge slowly. In our test on 142 metals of up to 16 atoms, by the force theorem, a k-mesh 1.5 times as fine, with the couplings faded out by 36 Å, changed the mean-field temperature by a median 1%. It changed those stiffnesses and magnon speeds that we would give as values by a median 3%, and one in ten by over 14%, and it reversed the order's stability against small turns in 9 of the metals.", "The remaining notes are on the crystal's structure and ground state.", "The magnetic order is undecided, since the lowest states are too close to rank with confidence."]}, "run_times": {"this_property": ["r²SCAN single point (18 atoms, 45 k-points, spin-polarised, light settings): 42 s on 4 vCPUs (AMD EPYC).", "r²SCAN single point with exchange couplings (18 atoms, 256 k-points, spin-polarised): 22 min on 16 vCPUs (Intel Xeon).", "UppASD, classical Heisenberg Monte Carlo temperature scan with the model's ground state (5 spins and 2,075 couplings per cell, supercells of some thousands of spins): 7.3 min on 2 vCPUs (AMD EPYC).", "Together these used 6.3 vCPU-hours."]}}